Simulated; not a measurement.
{"formula": "TbTc2", "space_group": "P6_3/mmc", "property": "orbital make-up of the electronic states", "method": {"name": "r²SCAN, with Löwdin's projections of the states", "program": "our DFT code", "known_error": "In our tests on 61 crystals, our DFT code and VASP agreed within 0.05 eV on a centre and 1 point on a share nine times in ten, but another choice of orbitals often changes a share by 10 to 60% of itself, and typically moves a centre by 0.1 eV, or by 0.3 for an early metal's d and 0.7 for a metal's p."}, "notes": ["Our DFT code projects the states on free atoms' orbitals, made orthogonal by Löwdin's method, and our own script averages over energy, so counts and shares are approximate.", "A shell's centre is the mean energy of the middle 80% of its filled states, over all its element's atoms, and its marks are the means around their 10% and 90% points. Its count includes its share of the bonds, so a formally empty shell has one too.", "Energies are from the Fermi level, and states are counted down to −12 eV, or −17 for Tb 5d. A shell may have gaps between its marks, so its centre is a mean and needn't be a level. Weight in a distant band can pull a mark far out, and the centre too.", "Densities of states are of both spins, and are converged to about 5%, except beside narrow peaks and in dips. Those at the Fermi level are averaged over about 0.1 eV, so beside a steep edge they take in its tail.", "The rest of the states lies in shells that aren't named, such as most elements' outer s, or in no orbital, as between the atoms. Most metals' empty p shells aren't projected on, so their neighbours' counts and shares take in part of that weight.", "The d shell of Tb is wide enough to take in part of the neighbours' states, so its weight in the filled states and at the Fermi level can be too high.", "The remaining notes are on the crystal's structure and ground state.", "Tb is calculated as trivalent, with its 4f electrons held in the core, so their moment and levels are left out. Its PAW file is pslibrary's, regenerated with an added f projector that was set by agreement with VASP."], "values": {"filled_shells": {"Tb 5d": {"electrons_per_atom": 2.2, "centre_eV": -2.12, "lower_mark_eV": -3.9, "upper_mark_eV": -0.5}, "Tc 4d": {"electrons_per_atom": 6.1, "centre_eV": -2.37, "lower_mark_eV": -4.1, "upper_mark_eV": -0.6}}, "states_at_the_fermi_level_per_eV_per_atom": 1.12, "mean_states_per_eV_per_atom_in_ranges_from_the_fermi_level": {"−1.5 to 0 eV": 1.06, "−0.3 to 0 eV": 0.77, "0 to 0.3 eV": 1.07, "0 to 1.5 eV": 0.93}, "shares_at_the_fermi_level_percent": {"Tc 4d": 77, "Tb 5d": 14, "the rest": 8}, "states_at_the_fermi_level_per_eV_per_atom_of_its_element": {"Tb 5d": 0.47, "Tc 4d": 1.3}}, "structure": {"cell": {"a": 5.362, "c": 8.831}, "sites": [["Tb", "4f", "1/3", "2/3", 0.0625], ["Tc", "2a", 0, 0, 0], ["Tc", "6h", 0.829, 0.658, 0.25]], "relaxed_in": "r²SCAN", "starting_structure": "a calculated one from the Materials Project"}, "ground_state": {"method": "r²SCAN", "program": "our DFT code", "energy_above_hull_meV_per_atom": 0, "magnetic_order_without_4f_moments": "none"}, "notes_on_the_results": {"notes": ["Within 1.5 eV of the Fermi level the density of states, per eV and atom and averaged over about 0.1 eV, is highest (1.33) at −1.20 eV. Within 1.5 eV of the Fermi level it is lowest (0.40) at +1.40 eV."]}, "run_times": {"this_property": ["Our DFT code, r²SCAN single point with density of states (12 atoms, 256 k-points, 1,568-point k-mesh for the density of states): 23 s on 16 vCPUs (AMD EPYC)."]}}